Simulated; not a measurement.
{"material": "amorphous C₄₄B₃₅Si₂₁ at 2.629 g/cm³", "family": "covalent amorphous films", "design": {"base": "C", "second": "Si", "second_percent": 21, "third": "B", "third_percent": 35, "fourth": null, "fourth_percent": 0, "packing": 98}, "nominal_atomic_percent": {"B": 35.0, "C": 44.0, "Si": 21.0}, "method": "One cell of this glass, which learned potentials quenched from the melt and DFT then relaxed. One cell's values scatter about the glass's. Springs hindered gas molecules from forming while it was hot, and where there is Si they also hinder any O from bonding to C or H. The density is an input. So fast a quench leaves far more dangling bonds than a real film has, and the composition may really crystallise or unmix. VASP then calculated the cells in r²SCAN+rVV10 at one k-point, without spin. A cell counts as relaxed if no force is over 0.15 eV/Å. A learned potential proposes how the ions follow a strain or a field, and directions in which it slides are pinned. That can leave one cell's modulus a fifth too high. The moduli are Voigt's averages, an upper bound. Neighbours are counted within 0.4 Å of the sum of their covalent radii but not across four-membered rings, and their means are over the atoms other than hydrogen. The mean bond length averages each kind of bond's median, and leaves out bonds to hydrogen. The formation energy is from the elements' crystals and molecules, whose runs had their own cutoff and k-meshes, with no correction. The electrons' responses are plain r²SCAN's. The spectrum is of independent electrons on a finer mesh, with the empty bands raised by HSE06's shift. The index is at 633 nm, from ε∞ in a finite field, with that spectrum's dispersion. A defect's absorption can pull a cell's index below √ε∞.", "check_against_measurements": {"summary": "Against measurements on deposited films, at their measured densities, this method's mean error, and its root-mean-square error in a change, were: Young's modulus 15% high and 31% (9 cases, and 4 with no value); index 31% high and 76% (10 cases, and 7 with no value); dielectric constant κ 4% low and 23% (13 cases, and 1 with no value). Over amorphous materials of all sorts, they were 1% high and 2% for 50 bond lengths, and 1% high and 13% for 53 coordination numbers. The index did no better than predicting no change. No formation energy or thermal conductivity was compared.", "properties": {"Young's modulus": {"bar": "missed, with an error in a change of 31%, against a bar of 22% and 143% for predicting no change", "least_change_taken_as_resolved": "37%"}, "dielectric constant κ": {"bar": "missed, with an error in a change of 23%, against a bar of 15% and 40% for predicting no change", "least_change_taken_as_resolved": "27%"}, "mean bond length": {"bar": "missed, with an error in a change of 2.7% among films, against a bar of 2% and 22% for predicting no change", "least_change_taken_as_resolved": "4%"}, "mean coordination number": {"bar": "missed, with an error in a change of 13% (15% among films), against a bar of 10% and 69% for predicting no change", "least_change_taken_as_resolved": "17%"}}, "failed": {"refractive index": "an error in a change of 76%, against a bar of 3.5% and 18% for predicting no change"}}, "atoms_in_the_cell": {"B": 34, "C": 43, "Si": 21}, "density_g_per_cm3": 2.629, "youngs_modulus_gpa": 277.989, "mean_coordination": 3.878, "mean_bond_length_angstrom": 1.746, "formation_energy_ev_per_atom": 0.151, "pressure_gpa": -3.667, "bulk_modulus_gpa": 173.881, "shear_modulus_gpa": 112.679, "failures": [], "structure_from_the_learned_potential": {"cubic_cell_side_angstrom": 9.764, "positions_angstrom": {"B": [[7.403, 8.841, 1.617], [1.163, 3.856, 4.99], [5.888, 5.925, 3.011], [4.602, 7.202, 0.524], [7.795, 1.994, 9.468], [9.207, 8.257, 6.425], [4.718, 9.21, 8.53], [8.035, 5.079, 7.113], [7.591, 3.858, 8.494], [4.884, 8.252, 1.988], [5.111, 0.064, 3.029], [5.358, 3.375, 0.45], [5.454, 2.132, 4.621], [4.491, 6.966, 4.66], [4.01, 1.425, 2.62], [9.175, 5.44, 9.556], [2.64, 1.436, 8.489], [7.749, 2.665, 6.008], [1.522, 6.333, 7.945], [7.115, 6.785, 1.655], [6.776, 7.274, 6.236], [7.9, 4.645, 2.047], [5.602, 1.034, 1.652], [9.492, 0.377, 1.873], [6.676, 2.304, 1.119], [2.927, 4.886, 6.536], [2.856, 1.844, 6.274], [9.623, 0.798, 7.802], [5.723, 3.037, 2.441], [1.33, 1.184, 2.672], [2.829, 4.678, 0.843], [7.286, 9.567, 7.769], [1.743, 5.222, 9.381], [9.762, 0.626, 9.427]], "C": [[3.081, 7.537, 4.153], [5.808, 0.56, 4.403], [9.69, 7.31, 5.159], [3.291, 0.337, 5.82], [0.063, 1.912, 2.164], [0.561, 9.397, 0.683], [5.759, 0.268, 7.634], [6.436, 2.915, 9.097], [7.286, 5.784, 5.95], [7.5, 5.916, 2.913], [7.227, 3.268, 2.387], [1.859, 4.699, 7.815], [4.498, 2.725, 3.463], [5.568, 6.73, 1.69], [5.155, 7.643, 8.846], [8.374, 9.333, 2.751], [0.672, 6.384, 9.219], [9.228, 4.623, 1.131], [8.277, 0.789, 8.521], [2.423, 7.294, 7.073], [7.913, 7.723, 0.653], [2.523, 5.025, 2.324], [7.893, 5.453, 8.613], [8.488, 3.552, 7.109], [4.407, 5.107, 7.04], [3.442, 7.953, 1.272], [0.397, 9.532, 6.785], [7.745, 8.198, 7.109], [5.286, 7.697, 5.819], [9.688, 4.33, 4.076], [0.662, 7.073, 2.36], [4.973, 5.513, 4.214], [5.933, 9.363, 1.624], [1.425, 2.486, 5.808], [6.146, 2.878, 5.862], [0.964, 1.824, 8.742], [8.507, 1.704, 4.97], [2.303, 4.883, 5.161], [4.049, 4.001, 0.277], [1.148, 0.109, 3.839], [3.154, 9.753, 8.768], [3.6, 2.346, 7.586], [2.708, 1.019, 1.997]], "Si": [[2.481, 9.425, 0.71], [7.551, 0.488, 4.089], [2.926, 9.405, 4.117], [9.505, 2.785, 0.557], [0.056, 8.33, 3.561], [0.443, 1.002, 5.338], [2.532, 6.925, 2.467], [4.305, 6.932, 7.312], [3.557, 4.422, 3.722], [7.098, 7.192, 8.812], [1.831, 6.759, 5.335], [2.232, 9.14, 7.15], [8.537, 5.842, 4.532], [0.648, 5.174, 2.498], [5.739, 4.74, 5.753], [5.483, 2.086, 7.575], [5.076, 9.527, 5.951], [0.022, 7.627, 0.703], [8.784, 2.813, 3.433], [3.64, 4.013, 8.301], [0.59, 3.199, 7.398]]}}, "structure_relaxed_by_dft": {"cubic_cell_side_angstrom": 9.764, "positions_angstrom": {"B": [[7.431, 8.864, 1.566], [1.147, 3.862, 4.986], [5.887, 5.921, 3.007], [4.642, 7.229, 0.521], [7.798, 2.004, 9.494], [9.201, 8.239, 6.444], [4.743, 9.212, 8.52], [8.044, 5.063, 7.133], [7.602, 3.811, 8.51], [4.941, 8.279, 1.996], [5.185, 9.736, 3.011], [5.333, 3.411, 0.553], [5.465, 2.13, 4.636], [4.487, 6.973, 4.651], [4.064, 1.463, 2.64], [9.19, 5.462, 9.571], [2.64, 1.458, 8.478], [7.734, 2.663, 6.002], [1.499, 6.347, 7.927], [7.131, 6.799, 1.664], [6.767, 7.257, 6.24], [7.896, 4.627, 2.059], [5.598, 1.029, 1.69], [9.561, 0.349, 2.013], [6.715, 2.298, 1.136], [2.921, 4.884, 6.527], [2.846, 1.846, 6.222], [9.588, 0.793, 7.773], [5.68, 3.047, 2.344], [1.345, 1.236, 2.688], [2.784, 4.671, 0.839], [7.288, 9.576, 7.776], [1.719, 5.232, 9.374], [0.072, 0.65, 9.422]], "C": [[3.072, 7.545, 4.142], [5.794, 0.539, 4.411], [9.693, 7.296, 5.189], [3.267, 0.344, 5.771], [0.086, 1.945, 2.185], [0.571, 9.433, 0.722], [5.769, 0.27, 7.624], [6.386, 2.939, 9.095], [7.29, 5.769, 5.966], [7.505, 5.913, 2.913], [7.232, 3.276, 2.39], [1.825, 4.719, 7.804], [4.501, 2.729, 3.502], [5.594, 6.701, 1.678], [5.164, 7.648, 8.838], [8.354, 9.314, 2.763], [0.662, 6.423, 9.185], [9.248, 4.638, 1.14], [8.276, 0.787, 8.542], [2.434, 7.294, 7.073], [7.932, 7.715, 0.641], [2.519, 5.014, 2.326], [7.933, 5.438, 8.627], [8.469, 3.526, 7.099], [4.399, 5.101, 7.015], [3.466, 7.933, 1.266], [0.384, 9.527, 6.759], [7.75, 8.188, 7.123], [5.276, 7.678, 5.827], [9.683, 4.33, 4.089], [0.675, 7.08, 2.362], [4.972, 5.522, 4.203], [5.978, 9.382, 1.539], [1.421, 2.486, 5.782], [6.134, 2.858, 5.873], [0.972, 1.806, 8.705], [8.482, 1.715, 4.958], [2.292, 4.874, 5.159], [3.992, 4.009, 0.235], [1.076, 0.1, 3.81], [3.151, 0.007, 8.771], [3.588, 2.341, 7.541], [2.752, 0.944, 2.149]], "Si": [[2.507, 9.417, 0.736], [7.526, 0.473, 4.094], [2.884, 9.413, 4.046], [9.413, 2.839, 0.613], [0.021, 8.296, 3.581], [0.408, 1.006, 5.31], [2.555, 6.912, 2.468], [4.314, 6.914, 7.312], [3.561, 4.417, 3.722], [7.12, 7.189, 8.791], [1.846, 6.765, 5.317], [2.226, 9.14, 7.127], [8.535, 5.825, 4.542], [0.655, 5.187, 2.509], [5.741, 4.729, 5.741], [5.482, 2.094, 7.576], [5.057, 9.515, 5.95], [0.038, 7.655, 0.713], [8.76, 2.819, 3.445], [3.624, 4.002, 8.267], [0.581, 3.211, 7.395]]}}, "run_times": ["melt and quenches on learned NEPs in LAMMPS, and an anneal on PET-MAD-S 1.6, 6 runs (98 to 102 atoms): 5,032 to 5,472 s each on 4 vCPUs (AMD EPYC).", "r²SCAN+rVV10 relaxation in VASP, 5 runs (98 to 102 atoms): 226 to 673 s each on 16 vCPUs (AMD EPYC, Intel Xeon).", "r²SCAN response to a field in VASP, 3 runs (98 to 102 atoms): 390 to 715 s each on 16 vCPUs (AMD EPYC, Intel Xeon).", "r²SCAN+rVV10 force constants in VASP, 3 runs (98 to 102 atoms): 299 to 571 s each on 16 vCPUs (AMD EPYC, Intel Xeon).", "r²SCAN+rVV10 elastic constants in VASP, 5 runs (98 to 102 atoms): 493 to 1,121 s each on 16 vCPUs (AMD EPYC, Intel Xeon).", "HSE06 levels in VASP, 3 runs (98 to 102 atoms): 43 to 81 s each on 16 vCPUs (AMD EPYC).", "r²SCAN optical spectrum in VASP, 3 runs (98 to 102 atoms): 149 to 278 s each on 16 vCPUs (AMD EPYC, Intel Xeon)."]}